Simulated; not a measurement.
{"formula": "RhSi3P2", "space_group": "P1", "property": "electric field gradients and quadrupole couplings", "method": {"name": "r²SCAN", "program": "dft", "known_error": "In our tests on 74 crystals, 83 quadrupole couplings of various elements lay typically 10% from the measured ones, and within 25% four times in five, though small ones can be far off."}, "notes": ["The gradients are for atoms at rest. Vzz is the tensor's principal value of largest size. A site's number counts its element's sites in the structure's order."], "caution": "Some of these results are doubtful; see the notes after them.", "structure": {"cell": {"a": 5.125, "b": 5.528, "c": 7.534, "alpha": 95.21, "beta": 93.19, "gamma": 109.65}, "sites": [["Rh", "1a", 0, 0, 0], ["Rh", "1a", 0.1243, 0.2476, 0.3936], ["Si", "1a", 0.1931, 0.7245, 0.8249], ["Si", "1a", 0.3357, 0.997, 0.2256], ["Si", "1a", 0.4802, 0.2779, 0.6365], ["Si", "1a", 0.6973, 0.6106, 0.083], ["Si", "1a", 0.778, 0.2464, 0.1697], ["Si", "1a", 0.8144, 0.8725, 0.4949], ["P", "1a", 0.3173, 0.3875, 0.8951], ["P", "1a", 0.4303, 0.6513, 0.3089], ["P", "1a", 0.6288, 0.9687, 0.7512], ["P", "1a", 0.9189, 0.523, 0.5692]], "relaxed_in": "r²SCAN", "starting_structure": "a calculated one from the Alexandria database"}, "values": {"sites": {"Rh1": {"Vzz_1e21_V_per_m2": 9.34, "asymmetry": 0.08}, "Rh2": {"Vzz_1e21_V_per_m2": 7.66, "asymmetry": 0.18}, "Si1": {"Vzz_1e21_V_per_m2": -3.96, "asymmetry": 0.3}, "Si2": {"Vzz_1e21_V_per_m2": -4.61, "asymmetry": 0.92}, "Si3": {"Vzz_1e21_V_per_m2": -3.1, "asymmetry": 0.85}, "Si4": {"Vzz_1e21_V_per_m2": -4.2, "asymmetry": 0.65}, "Si5": {"Vzz_1e21_V_per_m2": 7.97, "asymmetry": 0.33}, "Si6": {"Vzz_1e21_V_per_m2": -4.24, "asymmetry": 0.26}, "P1": {"Vzz_1e21_V_per_m2": 2.34, "asymmetry": 0.96, "Vzz_axis": "at 51° to its shortest bond (to Si)"}, "P2": {"Vzz_1e21_V_per_m2": -1.5, "asymmetry": 0.37, "Vzz_axis": "towards a neighbouring Rh"}, "P3": {"Vzz_1e21_V_per_m2": -1.41, "asymmetry": 0.58, "Vzz_axis": "at 58° to its shortest bond (to Si)"}, "P4": {"Vzz_1e21_V_per_m2": -1.17, "asymmetry": 0.44, "Vzz_axis": "at 17° to its shortest bond (to Si)"}}}, "ground_state": {"method": "r²SCAN", "program": "dft", "energy_above_hull_meV_per_atom": 75, "magnetic_order": "none"}, "notes_on_the_results": {"notes": ["By Löwdin's projections, P1's p orbital along the axis of Vzz holds 1.14 electrons, and the two across it 1.24 each on average; P2's p orbital along the axis of Vzz holds 1.29 electrons, and the two across it 1.17 each on average; P3's p orbital along the axis of Vzz holds 1.23 electrons, and the two across it 1.19 each on average. These counts move charge from anions to cations, so they compare only between sites with like neighbours, and to about 0.03 electron. In our tests an imbalance of under 0.2 electron followed the gradient poorly.", "Where the asymmetry is near 1, Vzz's sign and axis say little.", "The remaining notes are on the crystal's structure and ground state.", "At its size, the gap in r²SCAN is typically 20 to 40% too narrow, by our tests, and can be under half the real one."]}, "run_times": {"this_property": ["r²SCAN single point with electric field gradients (12 atoms, 216 k-points): 9 s on 16 vCPUs (AMD EPYC).", "r²SCAN single point (12 atoms, 216 k-points): 18 s on 16 vCPUs (AMD EPYC).", "Together these used 7.2 vCPU-minutes."]}}